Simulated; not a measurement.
{"formula": "C16H24N6O6S2", "space_group": "P-1", "property": "refractive index and optical absorption", "method": {"name": "r²SCAN+rVV10 by independent particles, moved to HSE06's gap, without excitons, local fields, phonons or spin–orbit coupling", "program": "dft", "known_error": "In our tests on three crystals of molecules or rare-gas atoms the refractive index was 6 to 9% too high, partly because their relaxed cells are denser than the measured ones."}, "notes": ["Local fields, which are strong in a molecule or a molecular ion, would lower the index most along its bonds, and can halve the birefringence, though they hardly changed a carbonate's.", "The onsets rest on HSE06's gap, which is too narrow in such crystals, and leave out excitons, which lower a real edge and so take back much of that error, or reverse it. In our two tests, that gap lay 0.3 and 0.4 eV above the measured edge of absorption.", "Coordinates of k are in the reciprocal axes of the conventional cell.", "The remaining notes are on the crystal's structure and ground state.", "In a crystal of molecules, the gap in r²SCAN+rVV10 was typically 35 to 45% narrower than by G₀W₀ in our tests."], "values": {"refractive_index_at_long_wavelengths": 1.7, "electronic_permittivity": 2.9, "refractive_index_at_589_nm": 1.74, "refractive_index_at_589_nm_by_polarisation": {"at 33° from c": 1.56, "at 39° from a": 1.78, "at 39° from b": 1.85}, "birefringence_at_long_wavelengths": 0.266, "birefringence_at_589_nm": 0.299, "abbe_number": 30, "onset_of_direct_absorption_at_1_per_μm_eV": 5.17, "onset_above_band_gap_eV": 0.13, "onset_of_direct_absorption_at_10_per_μm_eV": 5.17, "direct_absorption_at_589_nm_per_μm": 0, "efficiency_of_an_ideal_solar_cell_0.5_μm_thick_by_direct_absorption_percent": 0.0}, "structure": {"cell": {"a": 6.706, "b": 7.653, "c": 10.489, "alpha": 99.16, "beta": 99.96, "gamma": 106.99}, "sites": [["C", "2i", 0.0349, 0.2604, 0.4466], ["C", "2i", 0.0138, 0.5866, 0.4692], ["C", "2i", 0.0731, 0.9934, 0.748], ["C", "2i", 0.1278, 0.9853, 0.2821], ["C", "2i", 0.1183, 0.8569, 0.6656], ["C", "2i", 0.2346, 0.2358, 0.4755], ["C", "2i", 0.2817, 0.0986, 0.3942], ["C", "2i", 0.4492, 0.3762, 0.1276], ["H", "2i", 0.091, 0.4548, 0.63], ["H", "2i", 0.1311, 0.2257, 0.0838], ["H", "2i", 0.193, 0.0809, 0.8358], ["H", "2i", 0.1786, 0.6372, 0.4572], ["H", "2i", 0.1921, 0.459, 0.1518], ["H", "2i", 0.2757, 0.8422, 0.689], ["H", "2i", 0.2529, 0.4278, 0.8385], ["H", "2i", 0.3544, 0.3239, 0.5633], ["H", "2i", 0.3428, 0.7547, 0.9299], ["H", "2i", 0.4364, 0.0789, 0.417], ["H", "2i", 0.3993, 0.0988, 0.0637], ["H", "2i", 0.4617, 0.3422, 0.8101], ["O", "2i", 0.0317, 0.6353, 0.1577], ["O", "2i", 0.1713, 0.8809, 0.0443], ["O", "2i", 0.4078, 0.8301, 0.229], ["N", "2i", 0.2456, 0.3485, 0.1326], ["N", "2i", 0.4085, 0.4523, 0.8332], ["N", "2i", 0.5094, 0.2297, 0.0864], ["S", "2i", 0.1895, 0.8203, 0.1716]], "relaxed_in": "r²SCAN+rVV10", "starting_structure": "a measured one from the Crystallography Open Database"}, "ground_state": {"method": "r²SCAN+rVV10", "program": "dft", "energy_above_hull_meV_per_atom": 132, "magnetic_order": "none"}, "notes_on_the_results": {"notes": ["Every transition is moved up by 0.80 eV, which makes the least direct gap 5.17 eV, as in HSE06. The band gap in HSE06 is 5.04 eV, and without phonons nothing is absorbed between the two.", "The transition across r²SCAN+rVV10's least direct gap, at a point near k = (0.43, −0.31, 0.33), is allowed: its Kane energy 2|p|²/m is 1.64 eV, as a mean over polarisations.", "Some polarisation reaches 1 per μm at 5.17 eV, and at 5.44 eV all of them do, a spread of 0.27 eV. The first polarisation lies at 39° from b and the last at 42° from c, 88° apart.", "Up to 12 eV, the mean ε₂, smoothed by 0.1 eV, has peaks of 2.6 at 5.3 eV, 4.8 at 5.9 eV and 3.2 at 7.5 eV."]}, "run_times": {"this_property": ["HSE06 single point with band energies (54 atoms, 18 k-points, bands at 8 k-points): 40 s on 16 vCPUs (AMD EPYC).", "r²SCAN+rVV10 single point with independent-particle optics (54 atoms, 48 k-points, 24-point k-mesh for the optics, 208 bands, k·p interpolation between the k-points): 48 s on 16 vCPUs (AMD EPYC).", "r²SCAN+rVV10 single point with independent-particle optics (54 atoms, 48 k-points, 1 k-point for the optics, 80 empty bands): 30 s on 16 vCPUs (AMD EPYC).", "Together these used 31 vCPU-minutes."]}}